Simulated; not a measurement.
{"material": "amorphous SiO₂/largely crystalline HfO₂ with an oxide layer of 75% Li and 25% V", "family": "dipole layers between amorphous silica and largely crystalline hafnia", "design": {"dopant": "V", "codopant": "Li", "share": 75}, "added_cations_1e14_per_cm2": {"Li": 5.44, "V": 1.81}, "method": "Learned potentials made this structure. NEP89 quenched the two films, and PET-MAD relaxed them, and then, with every mass set to 25 u, melted the middle of the stack at 5000 K, held it at 3200 K for 4.5 ps, cooled it to 1400 K in 9 ps and then to 100 K, and relaxed it. r²SCAN at 500 eV (PAW, Γ point, dipole correction) then relaxed it for up to 12 steps, towards 0.12 eV/Å. Atoms tagged 0 stayed where the potentials put them, and those tagged 2 moved as one body. The undoped stacks' and crystalline oxides' values were calculated beforehand in the DFT code, with the same PAW files. A threshold shift is the vacuum step of a blank, which is the same stack with a layer of HfO₂, less this stack's.", "check_against_measurements": "This method missed its check: for six elements, differences between mean shifts were 0.32 V off, where 0.25 was allowed and predicting no change gives 0.44. That supports a large change's direction, and not its size. The other quantities are unchecked. No measured shift was compared for Li. No measured shift was compared for V.", "limits": "There is no silicon channel, gate metal or fixed charge, and the layer was put at the interface by hand. The potentials have no explicit long-range electrostatics. PET-MAD's energies favour large dipoles more than r²SCAN's do, so it probably exaggerates differences between layers. The slab's free faces can set its gap. The melt's height is fixed by an assumed volume for each oxide, which the added thickness mostly repeats.", "note": "This is one small glass. Its step scatters from glass to glass by 0.6 to 1.2 V, depending on the layer, so only the mean of many is a prediction. A state's shares are as the DFT code divides it among the atoms, and another division would give other shares.", "zero_of_the_shifts": "The blank only adds HfO₂ to HfO₂, which should shift nothing, yet its vacuum step lies 0.26 ± 0.05 V from that of the stack with no layer, for an unknown cause. So the zero of these shifts is unsure by about that much, and those from the blank were mostly more negative than the measured ones.", "threshold_shift_of_all_cells_V": {"mean": -0.813, "standard_error": 0.087, "cells": 126, "mean_from_the_stack_with_no_layer": -0.547}, "r2SCAN": {"vacuum_step_hafnia_less_silica_eV": -1.187, "slab_gap_eV": 3.36, "highest_filled_state_shares": {"O": 0.95, "Si": 0.0, "Hf": 0.04, "Li": 0.0, "V": 0.0}, "lowest_empty_state_shares": {"O": 0.25, "Si": 0.0, "Hf": 0.03, "Li": 0.02, "V": 0.7}, "threshold_shift_V": 0.439, "largest_force_left_eV_per_angstrom": 0.096, "dopants": {"Li": {"effective_coordination_number": 3.05, "oxygen_bond_angstrom": 1.937, "share_of_its_oxygens_on_Si": 0.36, "share_of_its_oxygens_on_Hf": 0.5}, "V": {"effective_coordination_number": 3.74, "oxygen_bond_angstrom": 1.715, "share_of_its_oxygens_on_Si": 0.0, "share_of_its_oxygens_on_Hf": 0.56}}, "Si_O_Si_bridges": 46, "oxygens_on_one_Si": 4, "O_O_bonds": 0}, "structure_from_the_learned_potentials": {"cell_angstrom": [10.5, 10.5, 28.0], "elements": "O Si Si O Si Si O O O O O O O O Si Si O Si O O Si O Si O O O O O O O O O Si Si Si Si O Si O O O O O O O O O Si Si Si O O Si O Si Si Si O O Si O Si O O O O O O O O Si O O O O Hf O Hf Hf O O Hf O O Hf O O O O O O O O O Hf O O O O Hf Hf O Hf Hf Hf O O Hf O Hf O O Hf Hf Hf O Hf O Hf Hf O Hf O O O O O O O O O O O O Hf O O Hf O O Hf Hf O O Li Li V Li O O V O O O O Li Li O O Li", "tags": "0011110101001001111010101000011110000011100111111000010001011110000010012121122121112112222211121212122112222122222112121111111221211112222112121111111111111111", "positions_angstrom": [[3.792, 8.636, 7.644], [7.759, 6.128, 5.911], [9.878, 0.992, 9.36], [7.181, 8.02, 11.865], [10.48, 8.715, 8.886], [1.674, 10.052, 10.825], [2.529, 9.743, 5.714], [4.008, 5.282, 9.825], [0.84, 8.974, 7.518], [9.667, 7.321, 9.022], [9.82, 1.981, 8.046], [0.315, 0.647, 6.026], [0.967, 8.729, 10.169], [5.934, 2.507, 5.62], [5.158, 8.145, 8.385], [5.831, 0.647, 11.801], [8.008, 3.498, 11.847], [3.19, 1.142, 9.099], [4.656, 1.7, 12.191], [5.305, 6.587, 8.002], [0.822, 2.262, 13.732], [7.894, 6.068, 7.522], [4.711, 5.427, 11.282], [7.062, 10.428, 5.574], [6.53, 3.105, 9.619], [6.581, 5.103, 5.462], [7.075, 1.338, 7.772], [5.059, 8.904, 5.337], [7.426, 7.683, 5.502], [5.243, 8.361, 9.945], [5.237, 9.654, 12.201], [6.15, 0.614, 10.223], [7.378, 4.166, 10.51], [0.003, 4.905, 6.049], [1.467, 10.311, 6.799], [2.9, 5.617, 5.844], [6.392, 8.9, 7.642], [5.436, 4.038, 5.928], [3.96, 4.22, 12.085], [4.641, 6.924, 11.954], [8.852, 1.598, 10.431], [0.161, 3.307, 5.896], [8.515, 2.015, 5.723], [6.311, 5.239, 11.068], [1.884, 9.937, 12.383], [0.746, 0.817, 10.242], [3.086, 2.42, 10.177], [8.576, 1.987, 11.974], [6.095, 1.655, 8.993], [7.073, 1.446, 6.154], [10.377, 5.223, 7.648], [4.625, 1.343, 8.352], [3.629, 8.592, 6.008], [8.585, 5.0, 9.763], [6.535, 8.962, 6.003], [9.963, 1.967, 6.426], [4.356, 5.309, 8.267], [2.085, 2.482, 12.703], [9.2, 5.596, 5.328], [3.412, 2.694, 11.773], [3.106, 10.338, 10.063], [5.668, 8.178, 11.498], [9.447, 9.976, 8.94], [1.372, 5.433, 5.376], [4.016, 4.548, 5.256], [2.956, 5.472, 7.469], [5.168, 4.098, 7.543], [2.117, 0.875, 7.873], [7.324, 1.01, 12.442], [3.246, 7.139, 5.436], [9.157, 5.873, 8.501], [6.639, 10.388, 14.56], [4.275, 7.458, 22.744], [5.923, 9.302, 17.014], [0.778, 10.272, 22.699], [6.005, 0.054, 18.688], [9.209, 1.168, 16.805], [0.777, 3.652, 21.209], [4.278, 8.904, 21.222], [9.503, 3.691, 17.103], [6.029, 5.067, 20.727], [2.555, 5.235, 18.506], [2.626, 6.799, 17.019], [4.16, 9.502, 15.067], [4.276, 3.651, 21.211], [0.545, 1.185, 18.56], [9.608, 6.432, 13.158], [6.029, 10.317, 20.737], [0.776, 5.018, 22.684], [7.774, 10.271, 22.698], [7.779, 5.019, 22.684], [2.527, 5.066, 20.728], [7.76, 3.882, 19.092], [5.86, 6.759, 17.074], [2.374, 0.236, 18.642], [7.774, 2.214, 22.74], [0.72, 3.435, 14.858], [7.774, 7.458, 22.742], [4.418, 1.59, 15.38], [6.026, 6.314, 22.314], [7.614, 7.902, 17.194], [4.275, 2.212, 22.742], [0.777, 8.906, 21.224], [0.454, 2.193, 16.604], [7.752, 2.547, 17.502], [2.527, 2.537, 20.926], [9.527, 7.791, 20.932], [7.777, 8.905, 21.222], [9.525, 10.318, 20.742], [5.992, 5.268, 18.543], [6.026, 7.791, 20.931], [2.526, 10.318, 20.739], [9.526, 6.312, 22.314], [9.525, 1.07, 22.323], [2.526, 6.313, 22.314], [9.504, 8.882, 17.225], [9.619, 5.007, 18.644], [0.777, 2.214, 22.738], [9.452, 10.414, 18.586], [6.026, 1.066, 22.32], [4.247, 6.433, 18.912], [0.925, 8.04, 17.215], [2.381, 1.615, 17.049], [2.511, 9.376, 17.16], [0.531, 6.375, 18.268], [4.28, 3.911, 19.025], [7.787, 1.184, 18.98], [9.526, 2.539, 20.928], [4.281, 10.27, 22.696], [6.079, 3.83, 17.108], [4.278, 5.017, 22.684], [4.334, 9.16, 19.099], [8.193, 7.361, 15.39], [0.787, 9.193, 19.082], [4.229, 7.918, 17.497], [9.527, 5.066, 20.726], [6.025, 2.538, 20.927], [7.775, 3.653, 21.209], [2.527, 7.792, 20.932], [0.88, 3.984, 19.09], [4.252, 2.642, 17.185], [2.526, 1.068, 22.321], [7.645, 9.121, 19.022], [0.777, 7.458, 22.743], [1.863, 4.881, 15.399], [3.534, 9.51, 13.192], [9.587, 7.585, 14.324], [8.576, 6.896, 11.671], [0.58, 7.594, 15.282], [9.446, 9.089, 13.586], [5.388, 0.082, 15.549], [6.181, 1.288, 17.028], [4.244, 1.194, 18.69], [0.969, 1.006, 14.792], [9.916, 1.966, 12.891], [7.652, 9.411, 13.184], [2.741, 0.45, 15.512], [7.995, 6.306, 18.353], [2.884, 4.154, 16.854], [0.547, 9.981, 13.661]]}, "structure_after_r2SCAN": {"cell_angstrom": [10.5, 10.5, 28.0], "elements": "O Si Si O Si Si O O O O O O O O Si Si O Si O O Si O Si O O O O O O O O O Si Si Si Si O Si O O O O O O O O O Si Si Si O O Si O Si Si Si O O Si O Si O O O O O O O O Si O O O O Hf O Hf Hf O O Hf O O Hf O O O O O O O O O Hf O O O O Hf Hf O Hf Hf Hf O O Hf O Hf O O Hf Hf Hf O Hf O Hf Hf O Hf O O O O O O O O O O O O Hf O O Hf O O Hf Hf O O Li Li V Li O O V O O O O Li Li O O Li", "tags": "0011110101001001111010101000011110000011100111111000010001011110000010012121122121112112222211121212122112222122222112121111111221211112222112121111111111111111", "positions_angstrom": [[3.792, 8.636, 7.644], [7.759, 6.128, 5.911], [9.858, 0.976, 9.352], [7.183, 7.994, 11.767], [10.474, 8.71, 8.874], [1.668, 10.03, 10.804], [2.529, 9.743, 5.714], [4.01, 5.27, 9.825], [0.84, 8.974, 7.518], [9.648, 7.321, 9.033], [9.82, 1.981, 8.046], [0.315, 0.647, 6.026], [0.969, 8.709, 10.142], [5.934, 2.507, 5.62], [5.158, 8.145, 8.385], [5.8, 0.602, 11.783], [7.999, 3.453, 11.837], [3.188, 1.146, 9.094], [4.653, 1.69, 12.138], [5.305, 6.587, 8.002], [0.794, 2.106, 13.679], [7.894, 6.068, 7.522], [4.686, 5.4, 11.294], [7.062, 10.428, 5.574], [6.524, 3.092, 9.622], [6.581, 5.103, 5.462], [7.075, 1.338, 7.772], [5.059, 8.904, 5.337], [7.426, 7.683, 5.502], [5.2, 8.338, 9.939], [5.186, 9.614, 12.153], [6.146, 0.577, 10.208], [7.366, 4.151, 10.522], [0.003, 4.905, 6.049], [1.467, 10.311, 6.799], [2.9, 5.617, 5.844], [6.392, 8.9, 7.642], [5.436, 4.038, 5.928], [3.914, 4.195, 12.082], [4.625, 6.908, 11.958], [8.795, 1.552, 10.397], [0.161, 3.307, 5.896], [8.515, 2.015, 5.723], [6.286, 5.204, 11.089], [1.869, 9.836, 12.356], [0.716, 0.79, 10.248], [3.06, 2.426, 10.152], [8.533, 1.933, 11.945], [6.096, 1.64, 8.997], [7.073, 1.446, 6.154], [10.377, 5.223, 7.648], [4.625, 1.343, 8.352], [3.629, 8.592, 6.008], [8.558, 5.013, 9.766], [6.535, 8.962, 6.003], [9.963, 1.967, 6.426], [4.356, 5.309, 8.267], [2.061, 2.384, 12.664], [9.2, 5.596, 5.328], [3.387, 2.662, 11.754], [3.096, 10.344, 10.058], [5.656, 8.153, 11.474], [9.434, 9.962, 8.916], [1.372, 5.433, 5.376], [4.016, 4.548, 5.256], [2.956, 5.472, 7.469], [5.168, 4.098, 7.543], [2.117, 0.875, 7.873], [7.288, 0.963, 12.442], [3.246, 7.139, 5.436], [9.157, 5.873, 8.501], [6.612, 9.97, 14.397], [4.168, 6.933, 22.485], [5.846, 8.802, 16.779], [0.671, 9.747, 22.44], [5.92, -0.452, 18.448], [9.17, 0.74, 16.611], [0.67, 3.127, 20.95], [4.171, 8.379, 20.963], [9.334, 3.267, 16.864], [5.922, 4.542, 20.468], [2.46, 4.73, 18.261], [2.519, 6.287, 16.742], [4.133, 8.913, 14.881], [4.169, 3.126, 20.952], [0.466, 0.666, 18.378], [9.471, 6.097, 12.819], [5.922, 9.792, 20.478], [0.669, 4.493, 22.425], [7.668, 9.747, 22.439], [7.672, 4.494, 22.425], [2.42, 4.541, 20.469], [7.645, 3.388, 18.85], [5.766, 6.266, 16.821], [2.292, -0.291, 18.399], [7.667, 1.689, 22.481], [0.675, 3.222, 14.838], [7.667, 6.934, 22.484], [4.307, 1.037, 15.16], [5.919, 5.789, 22.055], [7.515, 7.408, 16.924], [4.168, 1.687, 22.483], [0.67, 8.381, 20.965], [0.396, 1.85, 16.526], [7.652, 2.057, 17.265], [2.42, 2.012, 20.668], [9.42, 7.266, 20.673], [7.67, 8.38, 20.964], [9.418, 9.793, 20.483], [5.893, 4.771, 18.282], [5.919, 7.266, 20.672], [2.419, 9.793, 20.481], [9.419, 5.788, 22.055], [9.418, 0.546, 22.064], [2.419, 5.789, 22.055], [9.41, 8.399, 16.936], [9.502, 4.538, 18.402], [0.67, 1.689, 22.48], [9.362, 9.922, 18.324], [5.919, 0.542, 22.062], [4.143, 5.929, 18.634], [0.812, 7.517, 16.989], [2.308, 1.158, 16.894], [2.361, 8.886, 16.868], [0.466, 5.875, 18.091], [4.188, 3.396, 18.789], [7.691, 0.679, 18.738], [9.419, 2.014, 20.669], [4.174, 9.745, 22.437], [5.979, 3.341, 16.861], [4.171, 4.493, 22.425], [4.206, 8.639, 18.822], [8.048, 6.87, 15.104], [0.68, 8.665, 18.83], [4.127, 7.416, 17.203], [9.42, 4.541, 20.468], [5.918, 2.014, 20.669], [7.668, 3.128, 20.95], [2.42, 7.267, 20.673], [0.767, 3.422, 18.761], [4.165, 2.139, 16.977], [2.42, 0.544, 22.063], [7.563, 8.607, 18.763], [0.67, 6.933, 22.484], [1.794, 4.744, 15.305], [3.458, 9.092, 13.057], [9.492, 7.102, 14.113], [8.572, 6.879, 11.384], [0.423, 6.817, 15.121], [9.495, 8.693, 13.54], [5.312, -0.428, 15.34], [6.082, 0.793, 16.794], [4.17, 0.673, 18.471], [0.897, 0.788, 14.664], [9.884, 1.846, 12.828], [7.785, 9.26, 13.07], [2.618, 0.011, 15.302], [7.904, 5.816, 18.078], [2.837, 3.679, 16.625], [0.433, 9.818, 13.521]]}, "run_times": ["melt and quench of 2 cells with the learned potential PET-MAD, 64 runs (160 atoms): 2,052 to 5,844 s each on 4 vCPUs (AMD EPYC, Intel Xeon).", "r²SCAN relaxation, 127 runs (160 atoms): 99 to 671 s each on 16 vCPUs (AMD EPYC, Intel Xeon).", "HSE06 single point, 4 runs (160 atoms): 463 to 882 s each on 16 vCPUs (AMD EPYC, Intel Xeon)."]}